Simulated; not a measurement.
{"formula": "Fe3ZnC", "space_group": "R-3m", "property": "phonon spectrum", "method": {"name": "harmonic phonons by finite displacements in r²SCAN", "program": "The DFT code for the forces and phonopy 4.13 for the interpolation, with our own scripts for the force constants and sums", "known_error": "In our tests on crystals that r²SCAN makes magnetic metals, the highest optical frequency at Γ, without any longitudinal shift, was typically 4% from the measured one and at worst 19% (12 crystals), but it gave a stable ferromagnet (hcp Co) a large imaginary mode in two programs."}, "notes": ["The force constants are from frozen waves at 6 distinct wavevectors, on a superlattice that is at least 10 Å across.", "The electrons are smeared by 0.15 eV, which weakens any anomaly that comes from the Fermi surface.", "The sums over the modes are given whether or not the crystal survives to each temperature, and leave out anharmonicity, thermal expansion, the electrons' part and the spins' part.", "The k-points can move a metal's low modes far: in our tests a denser mesh raised one by half in one metal, and made a large imaginary one real in another.", "An instability that the Fermi surface causes between the calculated wavevectors could be missed, as could a weak one to a uniform strain.", "The Debye temperature is that of a Debye spectrum with the same mean frequency, and can lie far from the usual one, which rests on the sound waves.", "The dispersion's lines are in the reciprocal axes of the conventional cell, and run from Γ up to the wave that doubles the primitive cell. A point with * is interpolated, which is least sure for the lowest branches, and can make a real mode imaginary.", "Wavevectors q are in the reciprocal axes of the conventional cell.", "The remaining notes are on the crystal's structure and ground state.", "r²SCAN puts the magnetic metals Cr, Fe and Co too low in energy beside many of their compounds, so one that has been made can seem unstable, most of all where that element is among its competing phases.", "r²SCAN can give a metal moments that are too large, or that the real one lacks, and can choose the wrong order."], "structure": {"cell": {"a": 5.298, "c": 6.99}, "sites": [["Fe", "9d", 0.5, 0, 0.5], ["Zn", "3b", 0, 0, 0.5], ["C", "3a", 0, 0, 0]], "relaxed_in": "r²SCAN", "starting_structure": "a calculated one from the Materials Project"}, "values": {"has_imaginary_modes": false, "highest_frequency_cm-1": 747, "optical_frequencies_at_gamma_cm-1": [145, 172, 172, 203, 203, 215, 232, 256, 256, 656, 656, 743], "frequencies_at_zone_boundary_cm-1": {"q = (0, 0, 3/2)": [94, 94, 124, 146, 146, 170, 224, 251, 251, 288, 288, 403, 693, 693, 715], "q = (0, 1/2, 1)": [108, 116, 131, 158, 172, 175, 181, 187, 220, 227, 285, 369, 654, 697, 724], "q = (1/2, 0, 1/2)": [117, 122, 124, 132, 156, 173, 181, 186, 216, 224, 237, 326, 648, 687, 743]}, "dispersion_cm-1": {"(ζ, 0, 0)": {"ζ = 0": [0, 0, 0, 145, 172, 172, 203, 203, 215, 232, 256, 256, 656, 656, 743], "ζ = 3/8*": [89, 92, 145, 152, 157, 175, 188, 192, 211, 231, 251, 291, 660, 675, 747], "ζ = 3/4*": [110, 122, 127, 147, 153, 177, 196, 228, 233, 263, 264, 351, 670, 691, 734], "ζ = 9/8*": [102, 114, 125, 148, 153, 181, 201, 237, 238, 266, 285, 356, 676, 691, 731], "ζ = 3/2": [108, 116, 131, 158, 172, 175, 181, 187, 220, 227, 285, 369, 654, 697, 724]}, "(ζ, ζ, 0)": {"ζ = 0": [0, 0, 0, 145, 172, 172, 203, 203, 215, 232, 256, 256, 656, 656, 743], "ζ = 1/6*": [65, 77, 122, 148, 164, 176, 193, 198, 208, 229, 253, 275, 658, 669, 747], "ζ = 1/4*": [94, 99, 142, 153, 164, 177, 186, 192, 209, 223, 258, 303, 659, 680, 745], "ζ = 1/3*": [107, 117, 134, 147, 170, 176, 185, 201, 212, 217, 269, 335, 658, 690, 738], "ζ = 1/2": [108, 116, 131, 158, 172, 175, 181, 187, 220, 227, 285, 369, 654, 697, 724]}, "(0, 0, ζ)": {"ζ = 0": [0, 0, 0, 145, 172, 172, 203, 203, 215, 232, 256, 256, 656, 656, 743], "ζ = 3/8*": [61, 61, 93, 151, 170, 170, 209, 210, 210, 249, 261, 261, 661, 661, 745], "ζ = 3/4": [98, 98, 124, 160, 160, 181, 193, 228, 228, 274, 274, 307, 675, 675, 741], "ζ = 9/8*": [104, 104, 124, 148, 148, 177, 212, 244, 244, 284, 284, 374, 688, 688, 725], "ζ = 3/2": [94, 94, 124, 146, 146, 170, 224, 251, 251, 288, 288, 403, 693, 693, 715]}}, "density_of_states": {"bin_width_cm-1": 40, "percent_of_modes": [0, 1, 11, 18, 16, 17, 8, 3, 3, 1, 0, 0, 0, 0, 0, 0, 8, 6, 7]}, "mean_frequency_cm-1": 291, "mean_frequency_by_element_cm-1": {"Fe": 216, "Zn": 148, "C": 657}, "debye_temperature_of_the_mean_frequency_K": 558, "widest_gap_cm-1": 245, "branch_groups": [{"branches": 12, "range_cm-1": [0, 403], "kinetic_energy_percent": {"Fe": 73, "Zn": 25}}, {"branches": 2, "range_cm-1": [648, 697], "kinetic_energy_percent": {"C": 91}}, {"branches": 1, "range_cm-1": [715, 747], "kinetic_energy_percent": {"C": 93}}], "zero_point_energy_meV_per_atom": 54.1, "vibrational_free_energy_meV_per_atom": {"50 K": 54, "100 K": 52, "200 K": 40, "298 K": 18, "600 K": -85, "1000 K": -279}, "vibrational_entropy_J_per_K_mol_atoms": {"50 K": 1.4, "100 K": 6.6, "200 K": 16.8, "298 K": 24.5, "600 K": 40.1, "1000 K": 52.4}, "isochoric_heat_capacity_J_per_K_mol_atoms": {"50 K": 4.0, "100 K": 11.4, "200 K": 17.8, "298 K": 20.6, "600 K": 23.6, "1000 K": 24.4}, "isochoric_specific_heat_at_298_K_J_per_g_K": 0.421, "mean_on_site_force_constant_N_per_m": {"Fe": 190, "Zn": 90, "C": 318}, "rms_displacement_along_one_axis_at_298_K_Å": {"Fe": 0.07, "Zn": 0.081, "C": 0.063}, "rms_displacement_along_one_axis_at_0_K_Å": {"Fe": 0.041, "Zn": 0.043, "C": 0.05}, "rms_displacement_by_axis_at_298_K_Å": {"Fe": {"c": 0.07, "perpendicular to c": 0.071}, "Zn": {"c": 0.091, "perpendicular to c": 0.075}, "C": {"c": 0.062, "perpendicular to c": 0.064}}}, "ground_state": {"method": "r²SCAN", "program": "dft", "energy_above_hull_meV_per_atom": 97, "magnetic_order": "antiferromagnetic"}, "notes_on_the_results": {"notes": ["The zone's boundary is listed only where a wave doubles the cell. The softest mode there has 96% of its kinetic energy on Fe. Fe moves furthest.", "The forces are those of its calculated antiferromagnetic order at 0 K.", "The remaining notes are on the crystal's structure and ground state.", "The crystal's relaxation began in space group Pm-3m with 5 atoms in the primitive cell, and didn't keep that symmetry."]}, "run_times": {"this_property": ["r²SCAN single point, 30 runs (spin-polarised): from 10 s (10 atoms, 800 k-points) to 2.3 min (20 atoms, 400 k-points) on 16 vCPUs (AMD EPYC), summing to 33 min.", "phonopy, phonon spectrum and thermal properties from given force constants (5 atoms): 1 s on 4 vCPUs (AMD EPYC).", "phonopy, phonon density of states from given force constants (5 atoms): 2 s on 4 vCPUs (AMD EPYC).", "phonopy, phonon dispersion from given force constants (5 atoms): 1 s on 4 vCPUs (AMD EPYC).", "Together these used 8.7 vCPU-hours."]}}